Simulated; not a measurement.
{"formula": "BaNi2Rh", "space_group": "R-3m", "property": "altermagnetism and spin splitting", "method": {"name": "r²SCAN", "program": "dft", "known_error": "Its classing of a given order agreed with a second analysis for all 137 antiferromagnets in our tests, so it is as sure as the calculated order and structure."}, "caution": "The crystal's structure or ground state is in some doubt; see the notes after the results.", "values": {"is_altermagnet": false, "largest_spin_moment_within_a_sphere_μB": 0.3}, "structure": {"cell": {"a": 4.2, "c": 16.181}, "sites": [["Ba", "3a", 0, 0, 0], ["Ni", "6c", 0, 0, 0.181], ["Rh", "3b", 0, 0, 0.5]], "relaxed_in": "r²SCAN", "starting_structure": "a calculated one from the Alexandria database"}, "ground_state": {"method": "r²SCAN", "program": "dft", "energy_above_hull_meV_per_atom": 45, "magnetic_order": "antiferromagnetic", "kind_of_order_is_decided_in_this_method": false}, "notes_on_the_results": {"notes": ["In the calculated order, spins are parallel out to 4.87 Å, and opposed in all of the Ni–Rh pairs at 5.16 Å and in all of the Ni–Ni pairs at 5.49 Å. The real crystal's pattern can be another.", "It isn't an altermagnet, since a translation takes one spin's atoms to the other's, which makes the two spins' bands the same at every k-point. None of the orders that were searched is one.", "The remaining notes are on the crystal's structure and ground state.", "The magnetic order is undecided, since the lowest states are too close to rank with confidence. DFT often gives a metal weak moments that the real one lacks, so this one's may not be real."]}}